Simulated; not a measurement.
{"formula": "SrMg2MnSe4", "space_group": "Cmcm", "property": "magnetic ordering temperature, exchange couplings and magnons", "method": {"name": "r²SCAN linear response, with a classical Monte Carlo", "program": "The DFT code and UppASD 6.0.2", "known_error": "On insulators it came within a fifth of the measured ordering temperature for 10 of 16 in our first test, but within a quarter for only 3 of 11 in a second, where it gave 0.5 to 5 times the measured one."}, "notes": ["The spins are turned slightly, with all the electrons free to relax, and the energy is mapped on E = −Σ J e·e over pairs of unit vectors, so a positive J favours parallel spins.", "The magnons are from linear spin-wave theory without anisotropy.", "The response is on a k-mesh of 32 points, with 332 empty bands and a smearing of 0.05 eV.", "The Curie–Weiss temperature is much rougher than an ordering temperature, and can have the wrong sign where couplings compete.", "A coupling's neighbours are the number of such pairs that an atom of its first site has, on average.", "With the same couplings, quantum spins S would have mean-field and Curie–Weiss temperatures (S + 1)/S times as large as these classical ones.", "For Cr, Mn, Fe and Ni, r²SCAN's couplings are about 1.1 to 1.7 times too strong (judging by Alaei et al., arXiv:2504.15764). Classical spins order too low, which partly hides that in the temperature.", "The remaining notes are on the crystal's structure and ground state.", "r²SCAN can choose the wrong magnetic order, or give one to a crystal that really has none."], "caution": "Some of these results are doubtful; see the notes after them.", "structure": {"cell": {"a": 4.023, "b": 13.53, "c": 13.909}, "sites": [["Sr", "4c", 0, 0.1265, 0.25], ["Mg", "8f", 0, 0.3747, 0.0497], ["Mn", "4c", 0, 0.8504, 0.25], ["Se", "4a", 0, 0, 0], ["Se", "4c", 0, 0.4543, 0.25], ["Se", "8f", 0, 0.2621, 0.611]], "relaxed_in": "r²SCAN", "starting_structure": "a calculated one from the Alexandria database"}, "values": {"neel_temperature_K": null, "mean_field_temperature_K": 270, "curie_weiss_temperature_K": -310, "model_keeps_the_order": true, "magnon_bandwidth_meV": 30, "fastest_magnon_speed_km_per_s": 15, "slowest_magnon_speed_km_per_s": 1.5, "mean_spins_with_what_they_induce_μB": {"Mn": 4.89}, "chief_couplings": [{"pair": "Mn–Mn", "distance_Å": 4.02, "neighbours": 2, "spins": "opposed", "J_meV": -34.9}, {"pair": "Mn–Mn", "distance_Å": 7.06, "neighbours": 4, "spins": "half opposed", "J_meV": -1.0}, {"pair": "Mn–Mn", "distance_Å": 7.73, "neighbours": 4, "spins": "half opposed", "J_meV": -1.4}]}, "ground_state": {"method": "r²SCAN", "program": "dft", "energy_above_hull_meV_per_atom": 92, "magnetic_order": "antiferromagnetic"}, "notes_on_the_results": {"notes": ["In this calculation it is an insulator.", "All of one atom's couplings add up to: Mn +69.9 meV. In such a sum each counts as positive where it favours this order. The model fades them out between 7 and 14 Å, and each sum is of the faded ones, though the chief couplings are given whole. In the model, parallel spins lie 75 meV per spin above this order, with the structure held.", "In the model this order is stable against every small turn, so no spiral, canting or other order lies lower.", "In a classical Monte Carlo (UppASD) it orders at 22 K, against 270 K in mean field. Its couplings of over a twentieth of the strongest join the spins only into chains. The Monte Carlo's figure then rests on what little holds the order together, and on the shape of the sample that was simulated, so it isn't given as a value. Whether and where the real crystal orders would also depend on quantum fluctuations and on the anisotropy, which is left out.", "The remaining notes are on the crystal's structure and ground state.", "Without a U, the gap in r²SCAN of a compound with moments on an open d shell can be several times too narrow."]}, "run_times": {"this_property": ["r²SCAN single point (32 atoms, 24 k-points, spin-polarised, light settings): 14 s on 16 vCPUs (AMD EPYC).", "r²SCAN single point with exchange couplings (32 atoms, 32 k-points, spin-polarised): 11 min on 16 vCPUs (AMD EPYC).", "UppASD, classical Heisenberg Monte Carlo temperature scan with the model's ground state and spin waves (4 spins and 108 couplings per cell, supercells of some thousands of spins): 23 s on 16 vCPUs (AMD EPYC).", "Together these used 3.2 vCPU-hours."]}}